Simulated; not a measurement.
{"material": "TiN(001) on ZrSi₂(001) (C49 structure)", "family": "metal films on silicides and a germanide", "design": {"metal": "TiN(001)", "substrate": "ZrSi2(001)"}, "interface": "TiN(001) on ZrSi₂(001) (C49 structure)", "metal_structure": "rock salt", "model": "A clean film on a clean face, at 0 K. It is strained to a common cell with at least six of its atoms to a layer, and never to a smaller one or a multiple of that, even where the two lattices match, so it usually meets the face at many different sites. The work of adhesion is the work to part them, or twice the metal's surface energy if that is less. The contact angle follows from it by the Young–Dupré equation.", "method": "r²SCAN+rVV10 with PAW at 450 eV, in the DFT code. The learned potential PET-MAD searched for the face's reconstruction and the film's placing, and DFT relaxed the lowest that it found, with the ceramic's lower half held and the film's outer layers rigid. There is no dipole correction. Each material's crystal and surface energy, and an insulator's band edges, were calculated once beforehand, and aren't among this design's timed runs.", "check_against_measurements": {"summary": "No measurement of wetting was found for these crystals, so the values are unchecked. On insulating oxides and halides, the same method's changes were 0.73 J/m² off, against 0.84 for predicting none.", "properties": {}}, "warnings": ["The film is perfectly ordered, and none of its elements is let gather at a face. Its contact angle is only formal."], "work_of_adhesion_J_per_m2": 1.75, "work_to_part_J_per_m2": 1.75, "work_to_part_before_sides_relax_J_per_m2": 2.6, "work_to_part_by_PET_MAD_J_per_m2": 1.29, "given_back_as_sides_relax_J_per_m2": {"film": 0.51, "ceramic": 0.34}, "contact_angle_degrees": 91, "metal_surface_energy_J_per_m2": 1.78, "ceramic_surface_energy_mean_of_both_faces_J_per_m2": 1.75, "first_layer_above_highest_ceramic_atom_angstrom": 1.88, "first_layer_to_nearest_ceramic_atom": {"N–Zr": {"least_angstrom": 2.29, "mean_angstrom": 3.25, "film_atoms": 9, "film_atoms_near_the_least": 3, "near_means_within_angstrom": 0.35}, "N–Si": {"least_angstrom": 1.93, "mean_angstrom": 2.53, "film_atoms": 9, "film_atoms_near_the_least": 4, "near_means_within_angstrom": 0.35}, "Ti–Zr": {"least_angstrom": 2.84, "mean_angstrom": 3.2, "film_atoms": 9, "film_atoms_near_the_least": 6, "near_means_within_angstrom": 0.35}, "Ti–Si": {"least_angstrom": 2.56, "mean_angstrom": 2.69, "film_atoms": 9, "film_atoms_near_the_least": 9, "near_means_within_angstrom": 0.35}}, "in_the_top_angstrom_of_a_cell_of_the_bare_face": "2 Si and 1 Zr", "area_angstrom2": 81.8, "film_principal_strains": [0.0429, -0.0231], "angle_as_laid_between_film_shortest_in_plane_bond_and_face_shortest_repeat_degrees": 10.8, "k_mesh": [3, 3, 1], "crystals": ["ZrSi₂ is indexed in Cmcm, with a = 3.685 Å, b = 14.809 Å, c = 3.661 Å, as DFT relaxed it. It started from the Crystallography Open Database's entry 1532424, which PET-MAD relaxed first."], "structure_relaxed_by_PET_MAD": {"cell_angstrom": [[-8.52, -3.576, 0.0], [5.851, -7.151, 0.0], [0.0, 0.0, 28.865]], "elements": ["Zr", "Zr", "Zr", "Si", "Si", "Si", "Si", "Si", "Si", "Zr", "Zr", "Zr", "Si", "Si", "Si", "Si", "Si", "Si", "Zr", "Zr", "Zr", "Si", "Si", "Si", "Si", "Si", "Si", "Zr", "Zr", "Zr", "Si", "Si", "Si", "Si", "Si", "Si", "Zr", "Zr", "Zr", "Si", "Si", "Si", "Si", "Si", "Si", "Zr", "Zr", "Zr", "Si", "Si", "Si", "Si", "Si", "Si", "Ti", "Ti", "Ti", "Ti", "Ti", "Ti", "Ti", "Ti", "Ti", "N", "N", "N", "N", "N", "N", "N", "N", "N", "Ti", "Ti", "Ti", "Ti", "Ti", "Ti", "Ti", "Ti", "Ti", "N", "N", "N", "N", "N", "N", "N", "N", "N", "Ti", "Ti", "Ti", "Ti", "Ti", "Ti", "Ti", "Ti", "Ti", "N", "N", "N", "N", "N", "N", "N", "N", "N", "Ti", "Ti", "Ti", "Ti", "Ti", "Ti", "Ti", "Ti", "Ti", "N", "N", "N", "N", "N", "N", "N", "N", "N"], "positions_angstrom": [[-3.269, -6.781, 5.695], [-2.379, -3.205, 5.695], [4.361, -6.781, 5.695], [0.072, -1.917, 5.5], [-1.707, -9.068, 5.5], [-0.818, -5.492, 5.5], [-4.872, -4.483, 5.736], [1.868, -8.059, 5.736], [2.758, -4.483, 5.736], [-7.052, -3.941, 7.399], [-0.312, -7.516, 7.399], [0.578, -3.941, 7.399], [-2.073, -5.18, 7.464], [-1.183, -1.604, 7.464], [-2.962, -8.755, 7.464], [-5.376, -6.256, 7.385], [-4.486, -2.681, 7.385], [2.254, -6.256, 7.385], [-3.298, -6.773, 9.293], [-2.408, -3.198, 9.293], [4.332, -6.773, 9.293], [0.302, -1.974, 9.293], [-1.477, -9.125, 9.293], [-0.587, -5.549, 9.293], [-4.923, -4.47, 9.293], [1.818, -8.046, 9.293], [2.707, -4.47, 9.293], [-6.997, -3.957, 11.107], [-0.279, -7.513, 11.109], [0.63, -3.958, 11.107], [-2.151, -5.153, 11.162], [-1.223, -1.611, 11.156], [-2.958, -8.731, 11.153], [-5.325, -6.256, 11.154], [-4.478, -2.704, 11.135], [2.253, -6.26, 11.107], [-3.25, -6.811, 13.126], [-2.452, -3.164, 13.126], [4.374, -6.739, 12.966], [0.367, -2.008, 12.923], [-1.47, -9.156, 12.965], [-0.662, -5.463, 12.942], [-4.9, -4.514, 12.869], [1.776, -8.008, 12.912], [2.694, -4.496, 13.0], [-6.835, -4.119, 14.735], [-0.413, -7.394, 14.736], [0.544, -3.963, 14.768], [-2.068, -5.076, 15.095], [-0.985, -1.496, 14.745], [-2.669, -9.104, 15.164], [-5.243, -6.416, 14.985], [-4.552, -2.435, 15.144], [2.156, -6.332, 14.575], [-0.731, -9.379, 17.059], [-2.969, -11.365, 17.088], [-4.986, -13.388, 16.749], [-2.715, -7.043, 16.915], [-4.961, -9.031, 17.008], [-6.972, -11.008, 17.039], [1.213, -11.735, 17.044], [-6.788, -6.521, 17.162], [-9.0, -8.726, 17.17], [-0.881, -11.52, 17.03], [-2.97, -13.683, 17.059], [-2.57, -4.851, 16.952], [-2.866, -9.196, 17.054], [-4.979, -11.199, 17.11], [1.415, -9.609, 17.058], [-4.766, -6.797, 16.908], [-6.987, -8.726, 17.071], [-0.568, -7.261, 17.021], [1.374, -9.61, 19.133], [-0.847, -11.558, 19.141], [-3.054, -13.588, 19.151], [-0.617, -7.237, 19.129], [-2.819, -9.186, 19.14], [-4.991, -11.199, 19.164], [-2.574, -4.842, 19.134], [-4.73, -6.806, 19.131], [-6.942, -8.8, 19.169], [-0.726, -9.398, 19.135], [-2.921, -11.395, 19.148], [-5.092, -13.39, 19.087], [-2.682, -7.025, 19.08], [-4.88, -8.994, 19.102], [-7.054, -10.996, 19.136], [1.224, -11.775, 19.113], [-6.812, -6.604, 19.174], [-9.02, -8.625, 19.179], [-0.727, -9.402, 21.253], [-2.917, -11.388, 21.253], [-5.107, -13.375, 21.253], [-2.678, -7.018, 21.253], [-4.867, -9.004, 21.253], [-7.057, -10.991, 21.253], [1.223, -11.785, 21.253], [-6.818, -6.621, 21.253], [-9.008, -8.607, 21.253], [-0.847, -11.587, 21.253], [-3.037, -13.573, 21.253], [-2.558, -4.833, 21.253], [-2.797, -9.203, 21.253], [-4.987, -11.19, 21.253], [1.343, -9.6, 21.253], [-4.748, -6.819, 21.253], [-6.937, -8.806, 21.253], [-0.608, -7.217, 21.253], [1.343, -9.6, 23.365], [-0.847, -11.587, 23.365], [-3.037, -13.573, 23.365], [-0.608, -7.217, 23.365], [-2.797, -9.203, 23.365], [-4.987, -11.19, 23.365], [-2.558, -4.833, 23.365], [-4.748, -6.819, 23.365], [-6.938, -8.806, 23.365], [-0.727, -9.402, 23.365], [-2.917, -11.388, 23.365], [-5.107, -13.375, 23.365], [-2.678, -7.018, 23.365], [-4.867, -9.004, 23.365], [-7.057, -10.991, 23.365], [1.223, -11.785, 23.365], [-6.818, -6.621, 23.365], [-9.008, -8.607, 23.365]]}, "structure_relaxed_by_DFT": {"cell_angstrom": [[-8.52, -3.576, 0.0], [5.851, -7.151, 0.0], [0.0, 0.0, 28.865]], "elements": ["Zr", "Zr", "Zr", "Si", "Si", "Si", "Si", "Si", "Si", "Zr", "Zr", "Zr", "Si", "Si", "Si", "Si", "Si", "Si", "Zr", "Zr", "Zr", "Si", "Si", "Si", "Si", "Si", "Si", "Zr", "Zr", "Zr", "Si", "Si", "Si", "Si", "Si", "Si", "Zr", "Zr", "Zr", "Si", "Si", "Si", "Si", "Si", "Si", "Zr", "Zr", "Zr", "Si", "Si", "Si", "Si", "Si", "Si", "Ti", "Ti", "Ti", "Ti", "Ti", "Ti", "Ti", "Ti", "Ti", "N", "N", "N", "N", "N", "N", "N", "N", "N", "Ti", "Ti", "Ti", "Ti", "Ti", "Ti", "Ti", "Ti", "Ti", "N", "N", "N", "N", "N", "N", "N", "N", "N", "Ti", "Ti", "Ti", "Ti", "Ti", "Ti", "Ti", "Ti", "Ti", "N", "N", "N", "N", "N", "N", "N", "N", "N", "Ti", "Ti", "Ti", "Ti", "Ti", "Ti", "Ti", "Ti", "Ti", "N", "N", "N", "N", "N", "N", "N", "N", "N"], "positions_angstrom": [[-3.269, -6.781, 5.695], [-2.379, -3.205, 5.695], [4.361, -6.781, 5.695], [0.072, -1.917, 5.5], [-1.707, -9.068, 5.5], [-0.818, -5.492, 5.5], [-4.872, -4.483, 5.736], [1.868, -8.059, 5.736], [2.758, -4.483, 5.736], [-7.052, -3.941, 7.399], [-0.312, -7.516, 7.399], [0.578, -3.941, 7.399], [-2.073, -5.18, 7.464], [-1.183, -1.604, 7.464], [-2.962, -8.755, 7.464], [-5.376, -6.256, 7.385], [-4.486, -2.681, 7.385], [2.254, -6.256, 7.385], [-3.298, -6.773, 9.293], [-2.408, -3.198, 9.293], [4.332, -6.773, 9.293], [0.302, -1.974, 9.293], [-1.477, -9.125, 9.293], [-0.587, -5.549, 9.293], [-4.923, -4.47, 9.293], [1.818, -8.046, 9.293], [2.707, -4.47, 9.293], [-6.999, -3.958, 11.103], [-0.276, -7.516, 11.098], [0.628, -3.961, 11.12], [-2.125, -5.164, 11.149], [-1.196, -1.609, 11.143], [-2.953, -8.74, 11.146], [-5.342, -6.258, 11.154], [-4.487, -2.698, 11.124], [2.264, -6.262, 11.103], [-3.25, -6.797, 13.117], [-2.419, -3.17, 13.08], [4.39, -6.754, 12.976], [0.346, -2.008, 12.925], [-1.492, -9.136, 12.949], [-0.653, -5.493, 12.936], [-4.884, -4.484, 12.912], [1.793, -8.024, 12.92], [2.72, -4.477, 13.033], [-6.874, -4.093, 14.725], [-0.391, -7.424, 14.717], [0.543, -3.978, 14.774], [-2.076, -5.089, 15.046], [-1.024, -1.55, 14.747], [-2.702, -9.062, 15.12], [-5.246, -6.4, 14.98], [-4.552, -2.523, 15.072], [2.16, -6.317, 14.595], [-0.755, -9.391, 17.025], [-2.969, -11.389, 17.037], [-5.012, -13.314, 16.781], [-2.722, -7.054, 16.834], [-4.972, -9.139, 16.936], [-7.0, -11.027, 17.022], [1.194, -11.715, 17.012], [-6.803, -6.512, 17.144], [-9.023, -8.75, 17.134], [-0.882, -11.538, 17.022], [-2.972, -13.699, 17.031], [-2.583, -4.85, 16.918], [-2.87, -9.216, 17.042], [-4.999, -11.209, 17.083], [1.389, -9.61, 17.025], [-4.798, -6.814, 16.866], [-7.012, -8.719, 17.022], [-0.586, -7.265, 16.993], [1.374, -9.62, 19.108], [-0.864, -11.542, 19.105], [-3.063, -13.612, 19.108], [-0.63, -7.26, 19.08], [-2.845, -9.176, 19.119], [-4.998, -11.218, 19.128], [-2.581, -4.853, 19.099], [-4.743, -6.814, 19.082], [-6.947, -8.816, 19.1], [-0.738, -9.406, 19.089], [-2.929, -11.404, 19.099], [-5.102, -13.4, 19.042], [-2.698, -7.029, 19.032], [-4.897, -9.009, 19.049], [-7.074, -11.0, 19.098], [1.206, -11.786, 19.073], [-6.831, -6.615, 19.134], [-9.022, -8.635, 19.141], [-0.743, -9.413, 21.209], [-2.932, -11.399, 21.209], [-5.122, -13.386, 21.209], [-2.693, -7.029, 21.209], [-4.883, -9.016, 21.209], [-7.072, -11.002, 21.209], [1.208, -11.797, 21.209], [-6.833, -6.632, 21.209], [-9.023, -8.618, 21.209], [-0.862, -11.598, 21.209], [-3.052, -13.584, 21.209], [-2.573, -4.844, 21.209], [-2.813, -9.214, 21.209], [-5.002, -11.201, 21.209], [1.327, -9.612, 21.209], [-4.763, -6.831, 21.209], [-6.953, -8.817, 21.209], [-0.623, -7.228, 21.209], [1.327, -9.612, 23.321], [-0.862, -11.598, 23.321], [-3.052, -13.584, 23.321], [-0.623, -7.228, 23.321], [-2.813, -9.214, 23.321], [-5.002, -11.201, 23.321], [-2.573, -4.844, 23.321], [-4.763, -6.831, 23.321], [-6.953, -8.817, 23.321], [-0.743, -9.413, 23.321], [-2.932, -11.399, 23.321], [-5.122, -13.386, 23.321], [-2.693, -7.029, 23.321], [-4.883, -9.016, 23.321], [-7.072, -11.002, 23.321], [1.208, -11.797, 23.321], [-6.833, -6.632, 23.321], [-9.023, -8.618, 23.321]]}, "run_times": ["search of a film's placings with PET-MAD (126 atoms): 121 s on 16 vCPUs (AMD EPYC).", "r²SCAN+rVV10 relaxation of a slab, 5 runs (54 to 126 atoms): 29 to 339 s each on 16 vCPUs (AMD EPYC, Intel Xeon)."]}